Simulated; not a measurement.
{"formula": "V2Mo2O11", "space_group": "R-3m", "property": "Seebeck coefficient against doping and temperature", "of": {"carriers": "holes"}, "method": {"name": "Boltzmann equation at a constant relaxation time, on HSE06's bands with spin–orbit coupling, as our own script fitted them to its levels and r²SCAN's", "program": "The DFT code and BoltzTraP2 26.3.1", "known_error": "In our tests on 16 doped crystals with gaps under 1 eV in r²SCAN, it missed 66 measured coefficients by 20 μV/K in the median, and nine in ten by under 70. Our checks add no k-points between the lines that a note describes, so a value can occasionally be off by several times what they show, above all where many bands cross near an edge, as in a supercell."}, "notes": ["Each mass is that of one parabolic band with as many holes and the same conductivity or Seebeck coefficient.", "The values without an axis are for grains of all orientations side by side.", "While one sign of carrier conducts, the coefficient depends on how the relaxation time changes with energy, and not on its length. The second set of values has scattering in proportion to the density of states, which in doped crystals missed measurements by more, nearly always falling short, and sometimes had the wrong sign.", "Doping only moves the Fermi level in the static crystal's bands, which is crude at 10²¹ per cm³. Phonon drag and polarons are left out, and whether the crystal can be so doped or so heated isn't calculated."], "caution": "Some of these results are doubtful; see the notes after them.", "structure": {"cell": {"a": 5.393, "c": 24.456}, "sites": [["V", "6c", 0, 0, 0.1304], ["Mo", "6c", 0, 0, 0.387], ["O", "6c", 0, 0, 0.317], ["O", "9d", 0.5, 0, 0.5], ["O", "18h", 0.1559, 0.8441, 0.0795]], "relaxed_in": "r²SCAN+rVV10", "starting_structure": "a calculated one from the Open Quantum Materials Database"}, "values": {"net_doping_per_cm3": [1e+18, 1e+19, 1e+20, 1e+21], "seebeck_coefficient_microvolt_per_K": {"300 K": [716, 518, 325, 162], "600 K": [816, 617, 420, 227], "900 K": [856, 658, 460, 264]}, "seebeck_coefficient_with_scattering_by_density_of_states_microvolt_per_K": {"300 K": [617, 419, 224, 68], "600 K": [742, 543, 347, 167], "900 K": [800, 609, 412, 222]}, "seebeck_coefficient_by_axis_microvolt_per_K": {"a": {"300 K": [709, 511, 319, 160], "600 K": [813, 615, 417, 225], "900 K": [852, 655, 457, 260]}, "c": {"300 K": [790, 591, 389, 177], "600 K": [835, 636, 438, 239], "900 K": [881, 683, 485, 289]}}, "conductivity_over_relaxation_time_1e18_per_ohm_m_s": {"300 K": [0.01, 0.1, 0.98, 8.3], "600 K": [0.0069, 0.069, 0.68, 6.4], "900 K": [0.0056, 0.055, 0.55, 5.3]}, "conductivity_over_relaxation_time_by_axis_1e18_per_ohm_m_s": {"a": {"300 K": [0.014, 0.14, 1.3, 11], "600 K": [0.0092, 0.092, 0.91, 8.5], "900 K": [0.0073, 0.073, 0.73, 6.9]}, "c": {"300 K": [0.0025, 0.025, 0.26, 2.9], "600 K": [0.0023, 0.023, 0.23, 2.2], "900 K": [0.002, 0.02, 0.2, 2.0]}}, "undoped_seebeck_coefficient_microvolt_per_K": {"900 K": -620}, "undoped_seebeck_coefficient_with_scattering_by_density_of_states_microvolt_per_K": {"900 K": -928}, "undoped_seebeck_coefficient_by_axis_microvolt_per_K": {"a": {"900 K": -631}, "c": {"900 K": -538}}, "undoped_conductivity_over_relaxation_time_1e18_per_ohm_m_s": {"900 K": 0.0003}, "undoped_conductivity_over_relaxation_time_by_axis_1e18_per_ohm_m_s": {"a": {"900 K": 0.0004}, "c": {"900 K": 0.00011}}, "undoped_carriers_of_each_sign_per_cm3": {"900 K": 1.2e+16}, "fermi_level_below_the_valence_band_top_eV": {"300 K": [-0.15, -0.09, -0.03, 0.05], "600 K": [-0.37, -0.25, -0.13, 0.0], "900 K": [-0.61, -0.43, -0.25, -0.06]}, "conductivity_mass_in_electron_masses": {"300 K": [2.8, 2.8, 2.9, 3.4], "600 K": [4.1, 4.1, 4.1, 4.4], "900 K": [5.1, 5.1, 5.1, 5.3]}, "seebeck_mass_in_electron_masses": {"300 K": [5.6, 5.6, 5.8, 6.8], "600 K": [6.1, 6.1, 6.1, 6.0], "900 K": [5.6, 5.6, 5.5, 5.5]}, "highest_power_factor_over_relaxation_time_1e10_W_per_m_K2_s": {"300 K": 22, "600 K": 33, "900 K": 37}, "doping_at_that_power_factor_per_cm3": {"300 K": 1e+21, "600 K": 1e+21, "900 K": 1e+21}, "seebeck_coefficient_at_that_power_factor_microvolt_per_K": {"300 K": 162, "600 K": 227, "900 K": 264}, "gap_of_these_bands_eV": 1.74}, "ground_state": {"method": "r²SCAN+rVV10", "program": "dft", "energy_above_hull_meV_per_atom": 117, "magnetic_order": "none"}, "notes_on_the_results": {"notes": ["The bands are r²SCAN's, corrected by a fit to HSE06's own levels at 35 k-points. Near the edges the fit misses a point that is left out of it by about 3 meV, on average.", "The bands have a gap of 1.74 eV, against a gap of 0.94 eV in r²SCAN with spin–orbit coupling.", "Within 0.3 eV of their top, the valence bands have maxima at the zone-boundary point k = (0, 0, 1.5) (one valley), at the zone-boundary point k = (0, 0.5, 1) (3 valleys, 0.04 eV lower), at the zone-boundary point k = (0, 0, 1.5) (one valley, shared by 2 bands, 0.09 eV lower) and at a point near k = (0, 0.33, 0.42) (6 valleys, 0.20 eV lower). Here k is in the reciprocal axes of the conventional cell. Valleys with a barrier of under 15 meV between them count as one. Where two bands cross, the interpolation can make the crossing look like a valley.", "The sums count the calculated bands' states within 1.2 eV of the band edges, with BoltzTraP2's limit on the Fermi function's argument (fd._FD_XMAX) set to 60. For the second set, our script finds the mean squared velocity at each energy in bins of 0.005 meV, on up to eight randomly shifted k-meshes.", "BoltzTraP2 interpolated the bands from 278 k-points that symmetry leaves distinct, and misses further points near the edges by about 1 meV. The crystal's lattice planes lie up to 8.2 Å apart, so each k-point near a band edge was put on a line of 16 across the zone, at right angles to those planes. As a check, the sums were repeated with lines of half as many, and with a Fourier series that is smoother from one line to the next, each time with other random shifts. That changes the given tables of Seebeck coefficients and conductivities by 2% or less, with a coefficient's size taken as at least 86 μV/K and at most 500.", "The undoped values hang on the gap, and the coefficient above all on the assumption that electrons and holes have the same relaxation time. At 900 K they hold only for a perfect crystal, since a real one's defects can outnumber so few carriers. At 300 and 600 K so few carriers cross the gap that they aren't given.", "The highest power factor is sought among the dopings of 10¹⁷ to 10²¹ per cm³ that give the coefficient the carriers' own sign, and leave the Fermi level within 0.5 eV of the gap. At 300, 600 and 900 K it is still rising at one of those limits.", "The remaining notes are on the crystal's structure and ground state.", "At its size, the gap in r²SCAN+rVV10 is typically 20 to 40% too narrow, by our tests, and can be under half the real one."]}, "run_times": {"this_property": ["r²SCAN single point, 2 runs (15 atoms): 6 s (49 k-points) and 24 s (196 k-points) on 4 vCPUs.", "r²SCAN single point with band energies (15 atoms, 108 k-points, bands at 90 k-points): 7 s on 16 vCPUs (AMD EPYC).", "r²SCAN single point with band energies (15 atoms, 108 k-points, bands at 26 k-points): 6 s on 4 vCPUs (AMD EPYC 9R45).", "r²SCAN+SOC single point with band energies, 5 runs (15 atoms, 108 k-points): from 6 s (bands at 5 k-points) to 20 s (bands at 8 k-points) on 16 vCPUs, summing to 63 s.", "Gaussian-process model of a hybrid's correction to the bands, 3 runs: 1 s each on 4 vCPUs (Intel Xeon), summing to 3 s.", "HSE06+SOC single point with band energies, 2 runs (15 atoms, 25 k-points, light settings): 82 s (bands at 12 k-points) and 2.4 min (bands at 18 k-points) on 16 vCPUs.", "r²SCAN+SOC single point with band energies, 2 runs (15 atoms, 108 k-points): 23 s (bands at 77 k-points) and 29 s (bands at 78 k-points) on 16 vCPUs (Intel Xeon).", "BoltzTraP2, band interpolation and Boltzmann transport, 3 runs (15 atoms, 13 bands): from 17 s (154 irreducible k-points) to 21 s (278 irreducible k-points) on 4 vCPUs (AMD EPYC), summing to 56 s.", "BoltzTraP2, band interpolation and search for valleys (15 atoms, 13 bands, 129 irreducible k-points): 4 s on 4 vCPUs (AMD EPYC).", "Together these used 1.7 vCPU-hours."]}}